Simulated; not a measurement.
{"formula": "Sr3RhCmO6", "space_group": "R-3c", "property": "relaxed structure and formation energy", "method": {"name": "r²SCAN", "program": "dft", "known_error": "On compounds of Pa to Cm in our tests, with or without rVV10, it missed over 50 measured formation enthalpies by 0.07 to 0.08 eV per atom and 147 volumes by 2.2% on average."}, "notes": ["DFT took every step of the relaxation. No distortion of lower symmetry was looked for, except any that an order of spins or orbitals brings, so the crystal may be unstable against one.", "The values with spin–orbit coupling rest on a further run, with no atom moved and the spins started along c. All the others leave it out. With Pa to Cm we haven't tested the coupling's effect on the formation energy against measurement, and it can differ much between functionals and between programs.", "The hull is built from a list of measured and predicted phases of these elements, in the same method. Most of those were relaxed by a learned potential and then loosely by DFT, which in a few left the potential's cell as it was.", "In our tests the cohesive energies of 22 transition metals missed by 0.4 eV per atom on average, and a compound carries its elements' errors in proportion.", "In our tests the cohesive energies of Th to Cm missed by up to 1 eV per atom.", "The density takes Cm's mass number as 247.", "Our list of phases has no other structure of this formula, so none was compared.", "Nearly all the compounds of Cm from which the hull is built are copies of like elements' compounds, so a missing competing phase is likelier than usual.", "Curium has no stable isotope, so this crystal is radioactive.", "The gap in r²SCAN is typically 20 to 30% too narrow, by our tests.", "r²SCAN can choose the wrong magnetic order, or give one to a crystal that really has none."], "structure": {"cell": {"a": 9.807, "c": 11.525}, "sites": [["Sr", "18e", 0.37, 0, 0.25], ["Rh", "6b", 0, 0, 0], ["Cm", "6a", 0, 0, 0.25], ["O", "36f", 0.0233, 0.1818, 0.3915]], "relaxed_in": "r²SCAN", "before_relaxation": {"source": "a guess, made by putting other elements into another crystal's structure, with its cell estimated from like compounds, by learned potentials and a fit to DFT's volumes", "space_group": "R-3c", "cell": {"a": 9.795, "c": 11.511}, "sites": [["Sr", "18e", 0.3691, 0, 0.25], ["Rh", "6b", 0, 0, 0], ["Cm", "6a", 0, 0, 0.25], ["O", "36f", 0.0235, 0.1817, 0.3901]]}}, "values": {"formation_energy_eV_per_atom": -2.719, "energy_above_hull_meV_per_atom": 0, "cohesive_energy_eV_per_atom": 5.6, "band_gap_eV": 2.26, "gap_is_direct": false, "least_direct_gap_eV": 2.33, "density_g_per_cm3": 7.36, "volume_Å3_per_atom": 14.54, "magnetic_order": "antiferromagnetic", "kind_of_order_is_decided_in_this_method": true, "net_moment_μB_per_formula_unit": 0.0, "formation_energy_with_spin_orbit_eV_per_atom": -2.717, "band_gap_with_spin_orbit_eV": 2.18, "dimensions_of_bonding": 3, "is_polar": false, "nearest_neighbours_Å": {"Rh–O": 2.09, "Cm–O": 2.34, "Sr–O": 2.56}, "neighbours": {"Sr": "8 O at 2.56 to 2.74 Å", "Rh": "6 O at 2.09 Å [RhO₆ octahedron]", "Cm": "6 O at 2.34 Å [distorted CmO₆ trigonal prism]", "O": "1 Rh at 2.09 Å, 1 Cm at 2.34 Å and 4 Sr at 2.56 to 2.74 Å"}, "shortest_distances_of_other_pairs_Å": {"Rh–Cm": 2.88, "Sr–Rh": 3.25, "Sr–Cm": 3.63, "Sr–Sr": 3.65}, "lowest_mixture_of_other_formulas": [{"formula": "Sr4RhO6", "space_group": "R-3c", "share_of_atoms": 0.75, "formation_energy_eV_per_atom": -2.512, "structure_is_from": "the Materials Project"}, {"formula": "Cm2O3", "space_group": "Ia-3", "share_of_atoms": 0.227, "formation_energy_eV_per_atom": -3.499, "structure_is_by_analogy": true}, {"formula": "Rh", "share_of_atoms": 0.023}], "energy_above_that_mixture_meV_per_atom": -40}, "notes_on_the_results": {"notes": ["Through its 8 O, Sr shares faces with 4 Sr and 2 Rh, edges with 4 Sr and 3 Cm, and corners with 4 Sr, 2 Rh and 2 Cm. Through its 6 O, Rh shares faces with 6 Sr and 2 Cm, and corners with 6 Sr. Through its 6 O, Cm shares faces with 2 Rh, edges with 9 Sr, and corners with 6 Sr.", "The formation energy is relative to fcc Sr (ferromagnetic in r²SCAN, unlike the real metal; the moments lower that metal by about 8 meV per Sr atom), fcc Rh, antiferromagnetic distorted double hcp Cm and O₂ molecules.", "The relaxed crystal is itself among the listed phases, one built by analogy with a form of Sr₃SmRhO₆.", "The band gap is indirect, from Γ to a point near k = (0.54, 0, 0.36). The least direct gap lies at Γ. Here k is in the reciprocal axes of the conventional cell."]}, "run_times": {"relaxation_and_ground_state": ["r²SCAN single point, 5 runs (spin-polarised): from 27 s (22 atoms, 16 k-points, light settings) to 48 s (44 atoms, 2×2×2 k-mesh, light settings) on 4 vCPUs (Intel Xeon), summing to 3.0 min.", "r²SCAN single point, 5 runs (spin-polarised): from 10 s (44 atoms, 8 k-points, light settings) to 49 s (22 atoms, 128 k-points) on 16 vCPUs, summing to 2.3 min.", "r²SCAN relaxation (22 atoms, 32 k-points, spin-polarised, 7 steps): 30 s on 16 vCPUs (AMD EPYC).", "r²SCAN single point with band energies, 3 runs (22 atoms, 128 k-points, spin-polarised): from 24 s (bands at 12 k-points) to 2.2 min (bands at 42 k-points) on 16 vCPUs, summing to 3.2 min.", "r²SCAN single point with band energies (22 atoms, 3×3×3 k-mesh, bands at 10 k-points, spin-polarised): 95 s on 4 vCPUs (Intel Xeon).", "r²SCAN+SOC single point with band energies (22 atoms, 3×3×3 k-mesh, bands at 10 k-points): 3.4 min on 16 vCPUs (Intel Xeon).", "Together these used 2.8 vCPU-hours."]}}